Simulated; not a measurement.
{"formula": "Ba2AsP", "space_group": "Cm", "property": "phonon spectrum", "method": {"name": "harmonic phonons by finite displacements in r²SCAN+rVV10", "program": "The DFT code for the forces and phonopy 4.13 for the interpolation, with our own scripts for the force constants and sums", "known_error": "In our tests of r²SCAN on insulators without moments, the highest optical frequency at Γ, without any longitudinal shift, was typically 1.3% from the measured one (91 crystals) and the entropy at 298 K 1.2% (62), with nine in ten within about 6 and 4%, but one soft polar mode was 30% too low."}, "notes": ["The force constants are from frozen waves at 6 distinct wavevectors, on a superlattice that is at least 9 Å across.", "The band gap in r²SCAN+rVV10 is too small for Born charges, so the LO–TO splitting is left out near Γ, and the top of each band of modes may be too low. So may the highest frequency, and any gap between the bands may be too wide or not be real.", "On a superlattice under 10 Å across the displacements may be off by 5% or more, since it has few of the long waves on which they rest.", "The sums over the modes are given whether or not the crystal survives to each temperature, and leave out anharmonicity and thermal expansion.", "An instability between the calculated wavevectors could be missed, as could a weak one to a uniform strain.", "The Debye temperature is that of a Debye spectrum with the same mean frequency, and can lie far from the usual one, which rests on the sound waves.", "The dispersion's lines are in the reciprocal axes of the conventional cell, and run from Γ up to the wave that doubles the primitive cell. A point with * is interpolated, which is least sure for the lowest branches, and can make a real mode imaginary. On a superlattice under 10 Å across, a low mode with * can be off by half or more, as one was in our test of HfVGe. Without the LO–TO splitting, its longitudinal modes may be too low at ζ = 0, and any interpolated point is less sure.", "Wavevectors q are in the reciprocal axes of the conventional cell."], "caution": "Some of these results are doubtful; see the notes after them.", "values": {"has_imaginary_modes": false, "highest_frequency_cm-1": 325, "optical_frequencies_at_gamma_cm-1": [73, 87, 111, 114, 118, 128, 144, 170, 323], "frequencies_at_zone_boundary_cm-1": {"q = (0, 0, 1/2)": [37, 62, 74, 80, 91, 105, 115, 120, 129, 154, 183, 324], "q = (1, 0, 0)": [38, 45, 60, 78, 90, 114, 119, 123, 135, 150, 180, 324], "q = (1, 0, 1/2)": [42, 44, 60, 72, 109, 110, 120, 126, 139, 160, 187, 325], "q = (1/2, 1/2, 1/2)": [53, 64, 74, 80, 90, 110, 114, 123, 138, 162, 185, 318], "q = (1/2, 1/2, 0)": [61, 66, 71, 74, 95, 113, 126, 127, 140, 177, 200, 322]}, "dispersion_cm-1": {"(ζ, 0, 0)": {"ζ = 0": [0, 0, 0, 73, 87, 111, 114, 118, 128, 144, 170, 323], "ζ = 1/4*": [11, 15, 33, 72, 86, 108, 114, 122, 130, 145, 171, 323], "ζ = 1/2*": [23, 29, 62, 68, 84, 106, 116, 125, 135, 147, 175, 323], "ζ = 3/4*": [33, 40, 63, 79, 85, 108, 118, 125, 136, 149, 178, 324], "ζ = 1": [38, 45, 60, 78, 90, 114, 119, 123, 135, 150, 180, 324]}, "(0, ζ, 0)": {"ζ = 0": [0, 0, 0, 73, 87, 111, 114, 118, 128, 144, 170, 323], "ζ = 1/4*": [29, 44, 69, 80, 81, 111, 115, 127, 130, 173, 174, 323], "ζ = 1/2*": [53, 68, 71, 84, 98, 115, 117, 127, 140, 177, 199, 322], "ζ = 3/4*": [48, 64, 70, 89, 92, 112, 122, 128, 131, 176, 179, 323], "ζ = 1": [38, 45, 60, 78, 90, 114, 119, 123, 135, 150, 180, 324]}, "(0, 0, ζ)": {"ζ = 0": [0, 0, 0, 73, 87, 111, 114, 118, 128, 144, 170, 323], "ζ = 1/8*": [15, 19, 29, 73, 89, 110, 114, 120, 129, 146, 171, 323], "ζ = 1/4*": [27, 37, 55, 74, 92, 107, 114, 122, 129, 149, 176, 323], "ζ = 3/8*": [34, 54, 74, 74, 92, 105, 115, 122, 129, 153, 181, 324], "ζ = 1/2": [37, 62, 74, 80, 91, 105, 115, 120, 129, 154, 183, 324]}}, "density_of_states": {"bin_width_cm-1": 20, "percent_of_modes": [0, 3, 10, 16, 12, 13, 20, 2, 10, 4, 0, 0, 0, 0, 0, 1, 7]}, "mean_frequency_cm-1": 125, "mean_frequency_by_element_cm-1": {"Ba": 85, "As": 129, "P": 199}, "debye_temperature_of_the_mean_frequency_K": 239, "widest_gap_cm-1": 118, "branch_groups": [{"branches": 11, "range_cm-1": [0, 200], "kinetic_energy_percent": {"Ba": 55, "As": 25, "P": 20}}, {"branches": 1, "range_cm-1": [318, 325], "kinetic_energy_percent": {"P": 75, "As": 25}}], "zero_point_energy_meV_per_atom": 23.2, "vibrational_free_energy_meV_per_atom": {"50 K": 22, "100 K": 16, "200 K": -11, "298 K": -49, "600 K": -210, "1000 K": -482}, "vibrational_entropy_J_per_K_mol_atoms": {"50 K": 6.9, "100 K": 17.6, "200 K": 32.4, "298 K": 41.8, "600 K": 58.9, "1000 K": 71.5}, "isochoric_heat_capacity_J_per_K_mol_atoms": {"50 K": 11.6, "100 K": 19.0, "200 K": 23.0, "298 K": 24.0, "600 K": 24.7, "1000 K": 24.9}, "isochoric_specific_heat_at_298_K_J_per_g_K": 0.252, "mean_on_site_force_constant_N_per_m": {"Ba": 67, "As": 91, "P": 83}, "rms_displacement_along_one_axis_at_298_K_Å": {"Ba": 0.112, "As": 0.112, "P": 0.116}, "rms_displacement_along_one_axis_at_0_K_Å": {"Ba": 0.041, "As": 0.047, "P": 0.058}, "rms_displacement_by_axis_at_298_K_Å": {"Ba": {"a": 0.11, "b": 0.115, "c": 0.113}, "As": {"a": 0.104, "b": 0.113, "c": 0.119}, "P": {"a": 0.111, "b": 0.119, "c": 0.12}}}, "structure": {"cell": {"a": 11.347, "b": 4.523, "c": 5.01, "beta": 98.75}, "sites": [["Ba", "2a", 0, 0, 0], ["Ba", "2a", 0.2546, 0, 0.4571], ["As", "2a", 0.543, 0, 0.5574], ["P", "2a", 0.7149, 0, 0.8945]], "relaxed_in": "r²SCAN+rVV10", "starting_structure": "a calculated one from the Alexandria database"}, "ground_state": {"method": "r²SCAN+rVV10", "program": "dft", "energy_above_hull_meV_per_atom": 64, "magnetic_order": "none"}, "notes_on_the_results": {"notes": ["With so small a gap the electrons are smeared by 0.15 eV, as a metal's are, which can put some of them across it.", "The zone's boundary is listed only where a wave doubles the cell. The softest mode there has 80% of its kinetic energy on Ba and 15% on As, and moves the atoms mostly along b. Ba moves furthest.", "The remaining notes are on the crystal's structure and ground state.", "In r²SCAN+rVV10, a gap as narrow as this crystal's is often half the real one, or less."]}, "run_times": {"this_property": ["r²SCAN+rVV10 single point, 65 runs: from 12 s (4 atoms, 1,280 k-points) to 80 s (8 atoms, 640 k-points) on 16 vCPUs, summing to 44 min.", "phonopy, phonon spectrum and thermal properties from given force constants (4 atoms): 1 s on 4 vCPUs (AMD EPYC).", "phonopy, phonon density of states from given force constants (4 atoms): 2 s on 4 vCPUs (AMD EPYC).", "phonopy, phonon dispersion from given force constants (4 atoms): 2 s on 4 vCPUs (AMD EPYC).", "Together these used 12 vCPU-hours."]}}